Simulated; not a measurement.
{"series": "Guests making the same hops into vacancies of amorphous Ir₄₅Ta₅₅, in which only the guest changes", "guest": "Na", "host": "amorphous Ir₄₅Ta₅₅", "what": "One Na atom on a site of Ir or Ta, hopping into a vacancy of that site's element beside it. A real glass needn't diffuse by vacancies, which can close up, above all when it's warm.", "method": "Plane-wave PAW DFT in our DFT code, in neutral cells at the host's own lattice, with a Gaussian smearing of 0.1 eV and no vibrational terms. r²SCAN relaxed the atoms to about 0.025 eV/Å, and ran climbing-image elastic bands to 0.06, at the one k-point (¼, ¼, ¼) and without the program's default test that a top has only one unstable direction. Its energies are single points with a search for lower electronic states, on a shifted 2×2×2 mesh, with a smooth cutoff centred on 570 eV, and are extrapolated to no smearing. PBEsol and RPBE have the same structures, scaled to the host's volume in that functional, with no relaxation or search of their own, so a very low barrier can come out negative. They start from r²SCAN's state, or for a foreign guest from V to Ni afresh, with a moment on it.", "search": "The learned potential PET-MAD-S 1.6 tried 24 random vacancies, each with up to three of its nearest like atoms. 20 stayed open at both ends of a hop with a barrier, and each took its easiest such hop. r²SCAN ran 12 of them for the host's own atom, and these are among those that it confirmed. So they aren't a fair sample of all its sites, and probably favour that atom over a guest. A guest starts from that atom's band. The potential also relaxed three bowed paths for it, and r²SCAN ran the lowest that went another way, if that was about as low. Other neighbours' hops, and the vacancy's way back round the guest, weren't tried.", "definitions": "The substitution energy is that of exchanging a host atom for the guest, with both elements as reservoirs. It and the binding count from any lower state to which the host relaxed once its atom was put back (host_settled_by_eV). A vacancy's formation energy is against its own element too. The binding is positive where the guest makes the vacancy cheaper to form. The barrier is the path's top over its start. The activation over the host's own atom is the guest's barrier, less that atom's on the same hop and less the binding. An element's reference is its crystal, relaxed in each functional: body-centred cubic Na; face-centred cubic Ir; body-centred cubic Ta. A rate is (kT/h) exp(−barrier/kT), with that prefactor assumed, for a guest that is already at the start. It ignores the hop back, and so is no rate of diffusion. Neighbours lie within 0.45 Å of the sum of the two covalent radii. Charges and volumes are Bader's, and are null where the program warned of unstable basins at or beside the guest, and for Be, whose charges proved erratic. Moments are Hirshfeld's, and in a host that is otherwise no magnet a small one on the cell alone may be an artefact. atoms_near lists those within 3.6 Å of the guest, by their x, y and z from it in Å. band is at the one k-point, and gives each image's distance of the guest from its start in Å, and its energy in eV. Of the other bands, an unfinished one was usually stopped as too high, so its top is no saddle, and one to no well ends under 0.05 eV below its top. band's_warnings are the program's own codes. estimated_change_at_a_relaxed_volume_eV comes from the pressures and the bulk modulus, and isn't included in any value.", "lab_check": "This missed its check. In 14 cases in glasses of metals alone, changes between guests in the main method's mean activation over the host's own atom were set against those in measured activation energies of diffusion (Hahn et al., 1987; Dörner and Mehrer, 1991; Sharma et al., 1994; Faupel et al., 2003). They were off by a mean of 0.28 eV, or 99% of their measured size, and 3 of the 6 over 0.3 eV had the right sign. No barrier, binding, substitution energy or vacancy's energy was checked by itself.", "known_errors": "Sites differ, and one guest's barriers in one host scatter by a median 60% of their mean. A missed path leaves a barrier too high. Twice as many bowed paths from another seed moved 48 barriers by a mean of 0.000 eV (0.0% of their mean size). Going from the one k-point to the mesh moved 1309 barriers of voids and vacancies by a mean of 0.05 eV (5% of their mean size), and a 3×3×3 mesh then moved 16 voids' barriers by a mean of 0.02 eV (1% of their mean size). VASP's r²SCAN, on the same structures, differed from 23 barriers by a mean of 0.005 eV (0.5% of their mean size). The test of a top's order left 13 voids' barriers unchanged, 12 of them in metallic glasses. Three more, in trial cells of nitrides, gave no comparison, as the repeat found a lower start. No larger cell was tried.", "the_host": {"cells": "3 periodic cells with no surface, chosen from four or five for a low energy and no strong Bragg peak, though so small a cell can be partly ordered or demixed. Learned potentials quenched them from the melt (NEP89, under 1 GPa, at about 40 and 100 K/ps; PET-MAD-S 1.6 at about 70 K/ps). The learned PET-MAD-S 1.6 annealed each briefly and kept whichever of 630 or more local disturbances, swaps of unlike atoms among them, lowered it, and r²SCAN relaxed it to about zero stress. Such a glass can still settle further, and a deposited film can be more porous, less pure or crystalline.", "atoms_in_a_cell": {"Ir": 45, "Ta": 55}, "in_r²SCAN_without_spin": {"density_g_cm3": 18.39, "one_cell's_rough_bulk_modulus_GPa": 260, "states_at_the_Fermi_level_per_eV_and_atom": 0.63, "mean_Bader_charges_e": {"Ir": -1.43, "Ta": 1.17}}}, "over_the_hops": {"on_Ir_sites": {"substitution_energy_eV": {"count": 2, "mean": {"r²SCAN": 3.41, "PBEsol": 3.45, "RPBE": 3.44}, "r²SCAN's_range": [3.38, 3.43], "r²SCAN's_standard_error": 0.02, "methods'_agreement_beyond_0.05_eV": {"on_each_member's_sign": {"agree": 2, "disagree": 0}, "on_each_pair's_order": {"agree": 0, "disagree": 0, "too_close_to_tell": 1}}}, "binding_to_the_vacancy_eV": {"count": 2, "mean": {"r²SCAN": 0.04, "PBEsol": 0.03, "RPBE": 0.08}, "r²SCAN's_range": [-0.22, 0.3], "r²SCAN's_standard_error": 0.26, "methods'_agreement_beyond_0.05_eV": {"on_each_member's_sign": {"agree": 2, "disagree": 0}, "on_each_pair's_order": {"agree": 1, "disagree": 0}}}, "barrier_eV": null, "activation_over_the_host's_own_atom_eV": null}, "on_Ta_sites": {"substitution_energy_eV": {"count": 2, "mean": {"r²SCAN": 3.17, "PBEsol": 3.24, "RPBE": 3.24}, "r²SCAN's_range": [2.74, 3.6], "r²SCAN's_standard_error": 0.43, "methods'_agreement_beyond_0.05_eV": {"on_each_member's_sign": {"agree": 2, "disagree": 0}, "on_each_pair's_order": {"agree": 1, "disagree": 0}}}, "binding_to_the_vacancy_eV": null, "barrier_eV": null, "activation_over_the_host's_own_atom_eV": null}}, "hops": [{"hop": 1, "cell": 1, "between_sites_of": "Ta", "no_barrier": "From both sites the guest relaxed to within 1 Å of one place, so it makes no hop between them.", "no_binding": "The guest's places with and without the vacancy are 2.1 Å apart, so the difference between two sites would count as binding.", "doubts": ["At the start, the guest lies over 1 Å from its place in the hop of the host's own atom."], "substitution_energy_eV": {"r²SCAN": 2.74, "PBEsol": 2.88, "RPBE": 2.85}, "barrier_of_the_host's_own_atom_eV": {"r²SCAN": 0.3, "PBEsol": 0.21, "RPBE": 0.27}, "vacancy's_formation_energy_with_no_guest_eV": {"r²SCAN": 1.76, "PBEsol": 1.9, "RPBE": 1.63}, "in_r²SCAN": {"with_no_vacancy": {"distance_from_the_site_Å": 0.2, "neighbours": {"Ir": {"count": 6, "shortest_Å": 2.56, "mean_Å": 2.79}, "Ta": {"count": 6, "shortest_Å": 2.68, "mean_Å": 2.96}}, "charge_e": 0.72, "volume_Å³": 6.4, "moment_μB": 0.0}, "at_the_start": {"neighbours": {"Ir": {"count": 8, "shortest_Å": 2.67, "mean_Å": 3.03}, "Ta": {"count": 5, "shortest_Å": 2.83, "mean_Å": 3.2}}, "charge_e": 0.77, "volume_Å³": 7.5, "moment_μB": 0.0, "atoms_near": "Ir 1.71 2.04 0.14; Ta -0.71 -2.68 -0.56; Ir -0.03 2.27 -1.81; Ir -0.83 2.71 0.86; Ir -2.75 -1.18 0.36; Ir 1.71 -2.36 0.80; Ir -1.15 -1.15 -2.58; Ir -2.73 1.39 -0.65; Ta 3.07 -0.03 0.85; Ta -0.98 -2.06 2.26; Ta -2.24 0.63 2.28; Ir 1.52 -2.20 -2.27; Ta 0.96 0.29 -3.38; Ir 2.95 0.45 -1.89"}}}, {"hop": 2, "cell": 1, "between_sites_of": "Ta", "no_barrier": "From both sites the guest relaxed to within 1 Å of one place, so it makes no hop between them.", "no_binding": "The guest's places with and without the vacancy are 2.1 Å apart, so the difference between two sites would count as binding.", "doubts": ["At the start, the guest lies over 1 Å from its place in the hop of the host's own atom."], "substitution_energy_eV": {"r²SCAN": 3.6, "PBEsol": 3.61, "RPBE": 3.62}, "barrier_of_the_host's_own_atom_eV": {"r²SCAN": 0.8, "PBEsol": 0.68, "RPBE": 0.75}, "vacancy's_formation_energy_with_no_guest_eV": {"r²SCAN": 2.48, "PBEsol": 2.58, "RPBE": 2.29}, "in_r²SCAN": {"with_no_vacancy": {"distance_from_the_site_Å": 0.2, "neighbours": {"Ir": {"count": 4, "shortest_Å": 2.67, "mean_Å": 2.78}, "Ta": {"count": 9, "shortest_Å": 2.71, "mean_Å": 3.03}}, "charge_e": 0.72, "volume_Å³": 6.3, "moment_μB": 0.0}, "at_the_start": {"neighbours": {"Ir": {"count": 6, "shortest_Å": 2.84, "mean_Å": 3.05}, "Ta": {"count": 8, "shortest_Å": 2.98, "mean_Å": 3.24}}, "charge_e": 0.77, "volume_Å³": 7.6, "moment_μB": 0.0, "atoms_near": "Ir 1.93 -2.08 0.12; Ir 0.30 0.81 2.79; Ir 0.08 1.43 -2.57; Ta 2.60 0.35 1.41; Ta -2.44 0.62 -1.61; Ir -0.88 -1.15 -2.73; Ta -2.14 1.72 1.44; Ir 2.60 1.47 -1.11; Ta 2.19 -0.84 -2.23; Ta -1.70 -1.18 2.52; Ta -2.40 -2.19 -0.48; Ir -0.61 -3.07 1.12; Ta 0.23 -3.09 -1.56; Ta -0.98 3.33 -0.87"}}}, {"hop": 3, "cell": 2, "between_sites_of": "Ir", "no_barrier": "From both sites the guest relaxed to within 1 Å of one place, so it makes no hop between them.", "substitution_energy_eV": {"r²SCAN": 3.38, "PBEsol": 3.42, "RPBE": 3.42}, "binding_to_the_vacancy_eV": {"r²SCAN": -0.22, "PBEsol": -0.22, "RPBE": -0.14}, "barrier_of_the_host's_own_atom_eV": {"r²SCAN": 1.31, "PBEsol": 1.44, "RPBE": 1.19}, "vacancy's_formation_energy_with_no_guest_eV": {"r²SCAN": 3.1, "PBEsol": 3.02, "RPBE": 2.92}, "in_r²SCAN": {"with_no_vacancy": {"distance_from_the_site_Å": 0.1, "neighbours": {"Ir": {"count": 6, "shortest_Å": 2.6, "mean_Å": 2.78}, "Ta": {"count": 7, "shortest_Å": 2.74, "mean_Å": 2.96}}, "charge_e": 0.72, "volume_Å³": 6.2, "moment_μB": 0.0}, "at_the_start": {"neighbours": {"Ir": {"count": 5, "shortest_Å": 2.69, "mean_Å": 2.95}, "Ta": {"count": 6, "shortest_Å": 2.8, "mean_Å": 2.91}}, "charge_e": 0.71, "volume_Å³": 7.1, "moment_μB": 0.0, "atoms_near": "Ir 1.16 2.27 0.85; Ir -1.98 -1.82 0.59; Ta 1.04 1.87 -1.81; Ta 2.53 -0.79 0.96; Ta -2.76 0.58 0.13; Ir -0.05 -1.82 2.32; Ta -1.50 -0.98 -2.35; Ta 0.58 -2.91 -0.17; Ir -1.25 2.76 -0.43; Ta 0.73 0.51 2.94; Ir -1.33 2.02 2.25"}}}, {"hop": 4, "cell": 3, "between_sites_of": "Ir", "no_barrier": "From both sites the guest relaxed to within 1 Å of one place, so it makes no hop between them.", "substitution_energy_eV": {"r²SCAN": 3.43, "PBEsol": 3.49, "RPBE": 3.46}, "binding_to_the_vacancy_eV": {"r²SCAN": 0.3, "PBEsol": 0.28, "RPBE": 0.29}, "barrier_of_the_host's_own_atom_eV": {"r²SCAN": 0.81, "PBEsol": 0.84, "RPBE": 0.77}, "vacancy's_formation_energy_with_no_guest_eV": {"r²SCAN": 2.31, "PBEsol": 2.32, "RPBE": 2.15}, "in_r²SCAN": {"with_no_vacancy": {"distance_from_the_site_Å": 0.3, "neighbours": {"Ir": {"count": 4, "shortest_Å": 2.61, "mean_Å": 2.8}, "Ta": {"count": 9, "shortest_Å": 2.82, "mean_Å": 3.13}}, "charge_e": 0.72, "volume_Å³": 6.7, "moment_μB": 0.0}, "at_the_start": {"neighbours": {"Ir": {"count": 4, "shortest_Å": 2.62, "mean_Å": 2.99}, "Ta": {"count": 7, "shortest_Å": 2.79, "mean_Å": 3.06}}, "charge_e": 0.74, "volume_Å³": 7.4, "moment_μB": 0.0, "atoms_near": "Ir -1.60 -0.60 -1.99; Ta -1.05 -2.37 1.02; Ta 0.03 1.59 -2.31; Ta 1.41 1.47 1.97; Ir -0.65 -0.05 2.75; Ta 2.92 -0.19 0.05; Ir 1.77 2.46 -0.46; Ta 1.61 -1.77 2.25; Ta -2.54 1.96 -0.93; Ta -1.44 2.43 1.95; Ir 2.44 0.54 -2.37"}}}], "run_times": ["r²SCAN relaxations and elastic bands in our DFT code, for a hop into a vacancy, 3 runs (99 atoms): 33 to 50 s each on one H200.", "searches for lower electronic states, and single points in r²SCAN, PBEsol and RPBE, in our DFT code, 6 runs (99 to 100 atoms): 58 to 162 s each on one H200.", "a search for paths on the learned potential PET-MAD-S 1.6, 4 runs (99 atoms): 38 to 88 s each on 4 vCPUs (AMD EPYC).", "r²SCAN relaxations and elastic bands in our DFT code, for a hop into a vacancy, 5 runs (99 atoms): 22 to 38 s each on one H100.", "searches for lower electronic states, and single points in r²SCAN, PBEsol and RPBE, in our DFT code, 9 runs (99 to 100 atoms): 58 to 74 s each on one H100.", "r²SCAN relaxations in our DFT code, of a guest on the host's site, 4 runs (100 atoms): 372 to 496 s each on 8 vCPUs (AMD EPYC 9755).", "r²SCAN relaxation of an element's crystal in our DFT code, 3 runs (1 atoms): 9 to 21 s each on 8 vCPUs (AMD EPYC, AMD EPYC 9755).", "PBEsol relaxation of an element's crystal in our DFT code, 3 runs (1 atoms): 7 to 16 s each on 8 vCPUs (AMD EPYC, AMD EPYC 9755).", "RPBE relaxation of an element's crystal in our DFT code, 3 runs (1 atoms): 7 to 20 s each on 8 vCPUs (AMD EPYC, AMD EPYC 9755)."]}